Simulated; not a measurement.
{"formula": "Li4MgReO6", "space_group": "C2", "property": "band gap", "method": {"name": "HSE06, without phonons or spin–orbit coupling", "program": "dft", "known_error": "In our one test on a magnet of a 4d or 5d metal HSE06's gap was about 2 eV wider than the measured one, and in 44 magnetic insulators of 3d metals it missed by 0.7 eV on average."}, "notes": ["Whether the gap is direct is judged in the zone of the magnetic cell, which is twice as large as the crystal's primitive cell and folds its bands.", "Spin–orbit coupling, which is left out, may change this gap.", "An atomic sphere holds only a third to three quarters of a 4d or 5d ion's spin.", "The remaining notes are on the crystal's structure and ground state.", "The magnetic orders were compared without spin–orbit coupling, which is strong on Re, and can change which is lowest.", "r²SCAN can choose the wrong magnetic order, or give one to a crystal that really has none."], "caution": "Some of these results are doubtful; see the notes after them.", "structure": {"cell": {"a": 5.071, "b": 8.881, "c": 5.042, "beta": 109.24}, "sites": [["Li", "2a", 0, 0, 0], ["Li", "2a", 0, 0.3121, 0], ["Li", "2a", 0, 0.6736, 0], ["Li", "2b", 0, 0.1683, 0.5], ["Mg", "2b", 0, 0.8257, 0.5], ["Re", "2b", 0, 0.4963, 0.5], ["O", "4c", 0.2285, 0.6542, 0.7371], ["O", "4c", 0.2301, 0.4918, 0.2775], ["O", "4c", 0.2403, 0.341, 0.7354]], "relaxed_in": "r²SCAN", "starting_structure": "a calculated one from the Open Quantum Materials Database"}, "values": {"band_gap_eV": 1.69, "gap_type": "indirect", "least_direct_gap_eV": 1.75, "band_gap_with_spin_orbit_eV": null, "sizes_of_the_largest_moments_within_atomic_spheres_μB": {"Re": 0.43}}, "ground_state": {"method": "r²SCAN", "program": "dft", "energy_above_hull_meV_per_atom": 24, "band_gap_eV": 0.44, "band_gap_with_spin_orbit_eV": 0.42, "magnetic_order": "antiferromagnetic"}, "notes_on_the_results": {"notes": ["HSE06 can hold up moments and open a false gap in a compound of a 4d or 5d metal that is really a metal, as many ruthenates and molybdates are.", "HSE06 with spin–orbit coupling isn't set up here for magnets. The change that the coupling makes in r²SCAN would leave a gap of 1.67 eV, but what it does to this partly filled shell there needn't hold in HSE06."]}, "run_times": {"this_property": ["HSE06 single point with band energies (24 atoms, 32 k-points, bands at 6 k-points, spin-polarised): 1.7 min on 16 vCPUs (Intel Xeon)."]}}